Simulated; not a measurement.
{"formula": "CaAlSiO4F", "space_group": "C2/c", "property": "point defect", "of": {"defect": "P on Si's site"}, "method": {"name": "DD-RSH-CAM supercell at one k-point, with the atoms held where r²SCAN left them after a search in PBEsol, and corrected for its size", "program": "VASP 6.6.1, with our DFT code for the band gap and the permittivities, and pydefect 0.10.1 for the correction", "known_error": "Seventeen donors' levels were 0.19 eV from measured ones on average, but the six deeper than 0.1 eV were 0.4 off and the worst 1.7."}, "notes": ["Charges from +1 to −1 were calculated, in a supercell of 80 atoms whose images lie 9.8 Å apart. There, at one mean-value k-point, away from Γ, VASP relaxed nine defect structures with PBEsol, and then, with r²SCAN, the best at each charge that the defect held. A relaxation stops, often at its first step in the second functional, once it is predicted to gain under 4 meV more in the first or 8 meV in the second, and that gain is counted. One that runs out of steps may have up to 50 meV left. The size correction (after Kumagai and Oba) uses a static permittivity of 7.2 to 12.4 by axis.", "VASP then ran DD-RSH-CAM on four of the defect's structures and on the perfect cell, with the atoms held. Those are the states that were stable in r²SCAN or might become so, and the hybrid hasn't tested any other charge. The valence-band top is the perfect cell's highest level, moved by r²SCAN's step from its k-point to the true top, and the gap of 9.6 eV is DD-RSH-CAM's by our DFT code. DD-RSH-CAM's share of exact exchange falls from 100% at short range to 36% at long range, which is the inverse of the crystal's electronic permittivity, and is half way between at 0.3 Å.", "Only the nearest neighbours are listed, so longer bonds may be left out.", "In our tests on nine oxides of Zn, Cd or main-group metals, DD-RSH-CAM's gap was always wider than the measured one, by 0.7 eV on average. So this gap may be too wide, and levels may lie nearer one edge or both than is given.", "The remaining notes are on the crystal's structure and ground state.", "The gap in r²SCAN is typically 20 to 30% too narrow, by our tests."], "caution": "Some of these results are doubtful; see the notes after them.", "structure": {"cell": {"a": 6.445, "b": 8.503, "c": 6.923, "beta": 114.81}, "sites": [["Ca", "4e", 0, 0.3356, 0.25], ["Al", "4a", 0, 0, 0], ["Si", "4e", 0, 0.6855, 0.25], ["O", "8f", 0.0981, 0.2054, 0.6113], ["O", "8f", 0.196, 0.4345, 0.9075], ["F", "4e", 0, 0.0676, 0.25]], "relaxed_in": "r²SCAN", "starting_structure": "a measured one from the Crystallography Open Database"}, "values": {"host_band_gap_eV": 9.62, "stable_charges": [1, -1], "transition_levels": [{"charges": "+1/-1", "above_valence_band_eV": 8.03, "below_conduction_band_eV": 1.59}]}, "ground_state": {"method": "r²SCAN", "program": "our DFT code", "energy_above_hull_meV_per_atom": 0, "magnetic_order": "none"}, "notes_on_the_results": {"notes": ["As the Fermi level rises through the gap, the defect's charge goes from +1 to −1. (+1/−1) lies 8.03 eV above the valence-band top and 1.59 eV below the conduction-band bottom. It takes more than one electron at once (negative U), and there the charge 0 lies 0.88 eV higher.", "Counting from the valence-band top, the study from r²SCAN's energies, in HSE06's gap of 7.3 eV, has (+1/0) at 6.03 eV; (0/−1) unsettled at 6.24 eV. That puts (+1/0) 1.24 eV below HSE06's conduction-band bottom. That study's energy at a charge of 0 isn't plain r²SCAN's, whose self-interaction tends to spread a carrier. The trapped electron's energy is taken from its orbital, as calculated in the same structure without that carrier.", "At a charge of +1, it has 4 O at 1.55 Å, where Si had 4 O at 1.64 Å. At a charge of −1, it has 3 O at 1.63 to 1.67 Å, where Si had 4 O at 1.64 Å (of which 1 O is now 2.38 Å away), and lies 0.3 Å off the site, and one O atom has moved 0.9 Å away from the defect's site.", "At a charge of −1, DD-RSH-CAM leaves a force of 0.8 eV/Å, net of any in the perfect cell, on an atom, so that state might gain up to some tenths of an eV by relaxing. With self-interaction taken out, the study in r²SCAN traps an electron 1.24 eV from the conduction-band bottom, at a charge of 0. Methods can differ by half an eV or more on such a carrier, even on one structure."]}, "run_times": {"this_property": ["Our DFT code, r²SCAN DFPT permittivity and Born charges with their ground state (16 atoms, 63 k-points, further k-points of its own for the field's response): 8 s on 16 vCPUs (AMD EPYC).", "Our DFT code, RPA@r²SCAN dielectric matrix at one q-point with its ground state (16 atoms, 3 k-points, 718 empty bands, 150 eV screening cutoff): 11 s on 16 vCPUs (AMD EPYC).", "Our DFT code, DD-RSH-CAM single point (16 atoms, 30 k-points): 30 s on 16 vCPUs (AMD EPYC).", "Our DFT code, r²SCAN single point (16 atoms, 63 k-points): 8 s on 4 vCPUs (AMD EPYC).", "Our DFT code, HSE06 single point (16 atoms, 30 k-points): 19 s on 16 vCPUs (AMD EPYC).", "Our DFT code, r²SCAN single point with band energies (16 atoms, 135 k-points, bands at 4 k-points): 17 s on 4 vCPUs (AMD EPYC).", "Our DFT code, r²SCAN DFPT Γ-point phonons, permittivity and Born charges with their ground state (16 atoms, 63 k-points, further k-points of its own for the field's response): 32 s on 16 vCPUs (AMD EPYC).", "pydefect, finite-size charge corrections, 16 runs: 1 to 4 s each on 4 vCPUs, summing to 39 s.", "Its runs, timed or not, include those on the perfect crystal, and the semilocal search for the defect's structures."]}}